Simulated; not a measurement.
{"formula": "NH4La(C2O4)2", "space_group": "P2_1/c", "property": "orbital make-up of the electronic states", "method": {"name": "r²SCAN+rVV10, with Löwdin's projections of the states", "program": "our DFT code", "known_error": "In our tests on 61 crystals, our DFT code and VASP agreed within 0.05 eV on a centre and 1 point on a share nine times in ten, but another choice of orbitals often changes a share by 10 to 60% of itself, and typically moves a centre by 0.1 eV, or by 0.3 for an early metal's d and 0.7 for a metal's p."}, "notes": ["Our DFT code projects the states on free atoms' orbitals, made orthogonal by Löwdin's method, and our own script averages over energy, so counts and shares are approximate.", "A shell's centre is the mean energy of the middle 80% of its filled states, over all its element's atoms, and its marks are the means around their 10% and 90% points. Its count includes its share of the bonds, so a formally empty shell has one too.", "Energies are from the valence-band top, and states are counted down to −12 eV. A shell may have gaps between its marks, so its centre is a mean and needn't be a level. Weight in a distant band can pull a mark far out, and the centre too.", "The shares of the highest filled and the lowest empty state are means over any states that are degenerate with them. Those within 0.3 eV can differ, since a flatter band nearby can outweigh that state.", "The rest of the states lies in shells that aren't named, such as most elements' outer s, or in no orbital, as between the atoms. Most metals' empty p shells aren't projected on, so their neighbours' counts and shares take in part of that weight.", "The d shell of La is wide enough to take in part of the neighbours' states, so its weight in the filled states can be too high.", "The f shell of La is empty in the free atom, so its count is mixed in from other states, and its weight in the filled states depends much on the projection.", "r²SCAN puts the empty f levels of La too low, so their share of the lowest empty states can be too high.", "The remaining notes are on the crystal's structure and ground state.", "The gap in r²SCAN+rVV10 is typically 20 to 30% too narrow, by our tests."], "caution": "Some of these results are doubtful; see the notes after them.", "structure": {"cell": {"a": 5.452, "b": 15.59, "c": 8.844, "beta": 89.61}, "sites": [["N", "4e", 0.0867, 0.1311, 0.318], ["H", "4e", 0.0202, 0.6343, 0.2772], ["H", "4e", 0.0165, 0.6059, 0.0938], ["H", "4e", 0.1446, 0.1919, 0.3475], ["H", "4e", 0.2372, 0.0933, 0.2991], ["La", "4e", 0.4265, 0.5988, 0.6866], ["C", "4e", 0.0943, 0.0297, 0.9623], ["C", "4e", 0.3302, 0.7254, 0.3863], ["C", "4e", 0.4005, 0.5279, 0.0394], ["C", "4e", 0.4323, 0.2374, 0.5435], ["O", "4e", 0.042, 0.0648, 0.8399], ["O", "4e", 0.2383, 0.7342, 0.7785], ["O", "4e", 0.2463, 0.6573, 0.4427], ["O", "4e", 0.241, 0.561, 0.9563], ["O", "4e", 0.2954, 0.0379, 0.0307], ["O", "4e", 0.3445, 0.2238, 0.9317], ["O", "4e", 0.3465, 0.1706, 0.6022], ["O", "4e", 0.4169, 0.5357, 0.1806]], "relaxed_in": "r²SCAN+rVV10", "starting_structure": "a calculated one from the Materials Project"}, "values": {"filled_shells": {"N 2p": {"electrons_per_atom": 4.2, "centre_eV": -7.1, "lower_mark_eV": -7.5, "upper_mark_eV": -5.2}, "H 1s": {"electrons_per_atom": 0.5, "centre_eV": -7.21, "lower_mark_eV": -7.5, "upper_mark_eV": -6.1}, "La 5d": {"electrons_per_atom": 1.1, "centre_eV": -3.83, "lower_mark_eV": -7.2, "upper_mark_eV": -0.8}, "La 4f": {"electrons_per_atom": 0.2, "centre_eV": -2.33, "lower_mark_eV": -6.5, "upper_mark_eV": -0.4}, "C 2p": {"electrons_per_atom": 1.9, "centre_eV": -6.27, "lower_mark_eV": -10.5, "upper_mark_eV": -2.7}, "O 2p": {"electrons_per_atom": 4.6, "centre_eV": -3.08, "lower_mark_eV": -6.7, "upper_mark_eV": -0.6}}, "shares_within_0.3_eV_of_the_valence_band_top_percent": {"O 2p": 78, "C 2p": 9, "N 2p": 1, "La 5d": 1, "H 1s": 1, "the rest": 9}, "shares_within_0.3_eV_of_the_conduction_band_bottom_percent": {"C 2p": 46, "O 2p": 43, "La 4f": 3, "La 5d": 3, "the rest": 4}, "shares_of_the_highest_filled_state_percent": {"O 2p": 79, "C 2p": 10, "N 2p": 2, "La 4f": 1, "the rest": 9}, "shares_of_the_lowest_empty_state_percent": {"C 2p": 46, "O 2p": 40, "La 5d": 5, "La 4f": 3, "the rest": 4}}, "ground_state": {"method": "r²SCAN+rVV10", "program": "our DFT code", "energy_above_hull_meV_per_atom": 50, "magnetic_order": "none"}, "notes_on_the_results": {"notes": ["What a shell has below the lowest energy that is counted, as in the 2s bands of N, O and F, is left out, so its count can be short. That limit may run through a band here, so the marks and centres of C 2p may depend on it."]}, "run_times": {"this_property": ["Our DFT code, r²SCAN+rVV10 single point with density of states (72 atoms, 45 k-points, 280-point k-mesh for the density of states): 4.5 min on 16 vCPUs (AMD EPYC)."]}}